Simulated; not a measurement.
{"what": "The least recoil energy that knocks Si off a surface, as in sputtering and in the ion step of plasma atomic layer etching", "surface": "Si(110), with one H on each top Si atom, then modified (added HF: 3 in the cell, or 2.4 per nm²)", "kick": "It's given to the Si atom, and not to the ligands that hang on it, along the outward normal.", "series": "Other records change the material, its ending, the modifier, its coverage, the kicked atoms or the angle.", "method": "Born–Oppenheimer molecular dynamics in plane-wave PAW DFT, with r²SCAN in VASP, a cutoff of 400 eV and no dipole correction. It has a shifted 2×2 mesh, Gaussian smearing of 0.08 eV, whose free energy it follows, and the PAW files F, H and Si.", "search": "The kicked atoms are given one common velocity, and the rest start still, at 0 K. Velocity Verlet moves them on VASP's forces, with no thermostat and a time step that keeps each move under about 0.1 Å. As bonds stretch, the electrons are solved again from spin-polarised starts, and a lower state is taken. A trial near the threshold then goes back to about where that state became the lower. The energy that it still gains is added to the outward motion of the kicked atoms and their ligands. A trial ends once the leading atom has turned back, or has come clear, with whatever it carries, by 2.5 Å more than the covalent radii's sum and at least 4 Å, or by 0.8 Å less once it's over the whole slab and pulled by under 0.2 eV/Å. One that does neither in 1.6 ps or 700 steps, or that nears the slab's next image, counts as not leaving. One that is clear counts as leaving if it has energy to spare. That is its kinetic energy along the normal, less the binding that remains and the numerical drift of the total energy, of which a hot molecule, or one with atoms that weren't kicked, is charged only its rise's share. The binding comes from the slab and the fragment calculated apart, each neutral and as it stands. Kicks are tried until one that takes it off and one that doesn't lie within 6%. That assumes that a stronger kick never does less, which can fail where the atom runs into others or can take them with it. Where that seemed likely, a weaker kick was tried too.", "limits": "This is one site and one direction, and counts only the first flight. What leaves is taken to be neutral, and the electrons stay in their lowest state that was found. Their total spin is free to change, which a real flight may be too quick for, and would then cost more. There are no vibrations, which would spread the threshold, and no spin–orbit coupling, which would lower it for a heavy open-shell atom. It isn't the ion energy at which sputtering begins, since an ion passes on only part of its energy, and that has to be turned outwards.", "check_against_measurements": "Three thresholds in r²SCAN were checked against electron-beam damage. A threshold's largest part is the energy to free an atom, which was checked by 24 elements' cohesive energies, without zero-point or spin–orbit terms. In r²SCAN those are a mean of 0.36 eV (6%) off, and the differences between elements 0.51 eV (25%), of which 94% have the right sign. The three thresholds meet the marks that were set beforehand, but those differences miss theirs, of 20%, so a comparison between elemental solids is rough. Si's own cohesive energy is 4.67 eV, 0.2% over its sublimation enthalpy at 298 K (CODATA, 1989). Its bonds to other elements weren't checked.", "slab": "F₃H₂₇Si₆₀, over 125 Å². The slab was cut from the bulk crystal, with 5 atomic layers and an H-capped back. The lowest layer and its H are held. The modified layer is the lowest, in r²SCAN+rVV10 in our DFT code, of those that learned potentials proposed after 6,992 trial structures. A plasma leaves a layer that is less ordered, and often thicker. Its lattice is r²SCAN+rVV10's, from our DFT code. Its free atoms were relaxed in r²SCAN in VASP, to a largest force of 0.03 eV/Å.", "threshold_in_r²SCAN": {"eV": 6.13, "between_eV": [6.036, 6.232], "found": "as the middle of those two kicks, to within 1.6%", "the_Si_leaves_just_above_it_as": "SiF₃"}, "the_kicked_atoms": {"about": "In r²SCAN, before the kick. Bonds are judged by distance, up to 1.25 times the covalent radii's sum, but none is counted between a compound's cations, and only one for an H on a non-metal. Bader's charges scatter by about 0.1 e between like atoms, and divide a bond between the host's own atoms unreliably.", "kicked_mass_Da": 28.1, "depth_of_the_Si_under_the_highest_atom_Å": 0.95, "bonds_to_the_rest_Å": {"Si–Si": [2.33], "Si–F": [1.59, 1.59, 1.59]}, "in_the_way": "Going straight, a kicked Si would pass 1.27 Å from F 89. They're 1.59 Å apart at rest, and their covalent radii sum to 1.68. That atom is carried off too.", "Bader_charges_e": {"the_kicked_Si": 2.12, "mean_of_the_atoms_that_hold_it": {"F": -0.84, "Si": 0.78}}, "the_slab's_gap_on_these_k_points_eV": 2.17}, "frozen_removal_energy": {"about": "The energy to take the kicked atoms far away with every atom frozen, theirs and the slab's, as single points on the r²SCAN structure. The slab and the free atoms are each neutral, and each the lowest that a few starting spins led to. The other methods start from r²SCAN's electronic states, and only rVV10 has long-range dispersion. Nothing relaxes, so it's more than a desorption energy.", "eV": {"r²SCAN": 17.85, "r²SCAN+rVV10": 17.97, "PBEsol": 17.71, "RPBE": 16.16, "HSE06": 18.0}, "the_methods": "agree that it costs energy", "spread_eV": 1.85, "spread_%_of_r²SCAN's": 10.4, "moments_in_r²SCAN_μB": {"free Si": 2, "the slab that is left": 2.0}}, "trials_in_r²SCAN": [{"kick_eV": 4.529, "outcome": "the Si turned back", "after_fs": 160, "steps_calculated": 107, "highest_rise_of_its_centre_with_any_ligands_still_near_it_Å": 1.15, "drift_of_the_total_energy_%_of_the_kick": 5.9}, {"kick_eV": 5.847, "outcome": "SiF₃ comes clear, but would fall back", "after_fs": 187, "steps_calculated": 135, "highest_rise_of_its_centre_with_any_ligands_still_near_it_Å": 1.55, "kinetic_energy_along_the_normal_eV": 0.01, "binding_that_remains_eV": 0.11, "spare_eV": -0.12, "gained_by_changes_of_spin_state_eV": 0.06, "drift_of_the_total_energy_%_of_the_kick": 4.0}, {"kick_eV": 6.036, "outcome": "the Si turned back", "after_fs": 154, "steps_calculated": 110, "highest_rise_of_its_centre_with_any_ligands_still_near_it_Å": 1.42, "gained_by_changes_of_spin_state_eV": 0.02, "drift_of_the_total_energy_%_of_the_kick": 5.2}, {"kick_eV": 6.232, "outcome": "SiF₃ leaves", "after_fs": 118, "steps_calculated": 87, "highest_rise_of_its_centre_with_any_ligands_still_near_it_Å": 2.05, "kinetic_energy_along_the_normal_eV": 1.09, "binding_that_remains_eV": 0.1, "spare_eV": 0.97, "gained_by_changes_of_spin_state_eV": 0.04, "drift_of_the_total_energy_%_of_the_kick": 1.1}, {"kick_eV": 6.643, "outcome": "SiF₃ leaves", "after_fs": 103, "steps_calculated": 84, "highest_rise_of_its_centre_with_any_ligands_still_near_it_Å": 2.01, "kinetic_energy_along_the_normal_eV": 1.49, "binding_that_remains_eV": 0.05, "spare_eV": 1.41, "gained_by_changes_of_spin_state_eV": 0.05, "drift_of_the_total_energy_%_of_the_kick": 1.2}, {"kick_eV": 7.548, "outcome": "SiF₃ leaves", "after_fs": 91, "steps_calculated": 67, "highest_rise_of_its_centre_with_any_ligands_still_near_it_Å": 1.98, "kinetic_energy_along_the_normal_eV": 1.95, "binding_that_remains_eV": 0.08, "spare_eV": 1.85, "gained_by_changes_of_spin_state_eV": 0.07, "drift_of_the_total_energy_%_of_the_kick": 0.4}, {"kick_eV": 12.58, "outcome": "SiF₃ leaves", "after_fs": 67, "steps_calculated": 61, "highest_rise_of_its_centre_with_any_ligands_still_near_it_Å": 1.92, "kinetic_energy_along_the_normal_eV": 3.13, "binding_that_remains_eV": 0.22, "spare_eV": 2.9, "gained_by_changes_of_spin_state_eV": 0.12, "drift_of_the_total_energy_%_of_the_kick": 0.3}, {"kick_eV": 20.97, "outcome": "SiF₃ leaves, and is so stretched that it may come apart", "after_fs": 61, "steps_calculated": 69, "highest_rise_of_its_centre_with_any_ligands_still_near_it_Å": 2.29, "kinetic_energy_along_the_normal_eV": 5.35, "binding_that_remains_eV": 0.76, "spare_eV": 4.58, "gained_by_changes_of_spin_state_eV": 0.18, "drift_of_the_total_energy_%_of_the_kick": 0.2}, {"kick_eV": 25.29, "outcome": "SiF₃ leaves, and is so stretched that it may come apart", "after_fs": 92, "steps_calculated": 91, "highest_rise_of_its_centre_with_any_ligands_still_near_it_Å": 4.13, "kinetic_energy_along_the_normal_eV": 6.3, "binding_that_remains_eV": 0.57, "spare_eV": 5.69, "gained_by_changes_of_spin_state_eV": 0.18, "drift_of_the_total_energy_%_of_the_kick": 0.3}], "the_slowest_flight_that_left": {"about": "In r²SCAN, after the kick of 6.232 eV. The rise, the kinetic energy and the pull are along the normal, for the centre of mass of the kicked atoms with any ligands that hung on them, less any that have broken away. Their moment is that within the PAW spheres, which hold only part of it.", "columns": ["fs", "rise_Å", "kinetic_energy_eV", "the_cell's_potential_energy_eV", "pull_back_eV_per_Å", "moment_μB"], "rows": [[25.12, 0.5, 1.54, 4.39, 0.83, 0.31], [53.62, 1.01, 1.24, 4.48, 0.38, 0.25], [83.62, 1.5, 1.17, 4.59, 0.17, 0.32], [115.12, 2.0, 1.1, 3.42, 0.0, 0.46]], "hardest_pull_eV_per_Å": 1.52, "at_a_rise_of_Å": 0.15, "as_SiF₃_comes_clear": {"angle_from_the_normal_deg": 3, "kinetic_energy_of_its_sideways_motion_eV": 0.0, "kinetic_energy_of_its_rotation_and_vibration_eV": 1.42, "kinetic_energy_of_the_slab_eV": 0.17, "largest_move_of_an_atom_of_the_slab_Å": 1.8}}, "least_energy_of_a_particle_that_could_give_the_kick": {"about": "By the kinematics of one elastic head-on collision, from the r²SCAN threshold. They hold only for one direct hit from behind the atom, as by an electron that has crossed a thin foil, and aren't thresholds for a plasma's ions.", "an_ion_eV": {"He": 14.0, "Ne": 6.3, "Ar": 6.33, "Kr": 8.16, "Xe": 10.6}, "an_electron_keV": 73.3}, "tests_of_the_method": {"The frozen removal energy in r²SCAN on a Γ-centred 3×3 mesh": {"eV": 17.83, "difference_eV": -0.02, "difference_%": -0.1}}, "structure": {"about": "In Å, with atoms counted from 0.", "cell": [[11.531, 0.0, 0.0], [0.0, 10.872, 0.0], [0.0, 0.0, 26.1]], "symbols": ["Si", "Si", "Si", "Si", "Si", "Si", "Si", "Si", "Si", "Si", "Si", "Si", "H", "H", "H", "H", "H", "H", "H", "H", "H", "H", "H", "H", "Si", "Si", "Si", "Si", "Si", "Si", "Si", "Si", "Si", "Si", "Si", "Si", "Si", "Si", "Si", "Si", "Si", "Si", "Si", "Si", "Si", "Si", "Si", "Si", "Si", "Si", "Si", "Si", "Si", "Si", "Si", "Si", "Si", "Si", "Si", "Si", "Si", "Si", "Si", "Si", "Si", "Si", "Si", "H", "H", "H", "H", "H", "H", "H", "H", "H", "Si", "Si", "Si", "Si", "Si", "F", "H", "H", "H", "H", "F", "H", "H", "F"], "positions": [[9.609, 4.077, 3.214], [9.609, 9.513, 3.214], [1.922, 4.077, 3.214], [1.922, 9.513, 3.214], [5.766, 4.077, 3.214], [5.766, 9.513, 3.214], [7.687, 0.0, 3.214], [7.687, 5.436, 3.214], [0.0, 0.0, 3.214], [0.0, 5.436, 3.214], [3.844, 0.0, 3.214], [3.844, 5.436, 3.214], [9.609, 3.203, 2.0], [9.609, 8.639, 2.0], [1.922, 3.203, 2.0], [1.922, 8.639, 2.0], [5.766, 3.203, 2.0], [5.766, 8.639, 2.0], [7.687, 0.874, 2.0], [7.687, 6.31, 2.0], [0.0, 0.874, 2.0], [0.0, 6.31, 2.0], [3.844, 0.874, 2.0], [3.844, 6.31, 2.0], [0.001, 6.788, 5.129], [-0.002, 1.361, 5.128], [3.837, 6.794, 5.125], [3.847, 1.366, 5.121], [7.693, 6.793, 5.126], [7.689, 1.369, 5.108], [9.614, 2.725, 5.144], [9.612, 8.153, 5.134], [1.92, 2.719, 5.137], [1.919, 8.156, 5.124], [5.766, 2.721, 5.118], [5.765, 8.145, 5.129], [1.932, 9.541, 7.024], [1.919, 4.055, 7.08], [5.767, 9.505, 7.049], [5.758, 4.086, 7.028], [9.605, 9.52, 7.055], [9.614, 4.076, 7.087], [0.009, 5.432, 7.054], [-0.006, 0.007, 7.048], [3.831, 5.431, 7.041], [3.86, 0.005, 7.033], [7.69, 5.429, 7.043], [7.68, -0.004, 7.002], [3.861, 1.327, 8.972], [3.836, 6.8, 8.949], [7.657, 1.395, 8.872], [7.696, 6.79, 8.953], [-0.014, 1.322, 9.001], [0.027, 6.874, 8.904], [1.953, 8.199, 8.933], [1.918, 2.671, 9.0], [5.78, 8.142, 8.971], [5.738, 2.74, 8.945], [9.599, 8.173, 8.986], [9.601, 2.691, 9.014], [5.708, 4.111, 10.848], [5.687, 9.28, 11.024], [2.141, 3.822, 11.034], [1.965, 9.524, 10.865], [3.92, 10.831, 10.892], [3.801, 5.443, 10.862], [7.609, 5.45, 10.872], [10.25, 8.218, 11.957], [0.106, 6.061, 10.146], [2.649, 2.828, 12.018], [3.925, 11.69, 12.109], [7.621, 6.315, 12.09], [5.691, 3.229, 12.047], [3.805, 6.273, 12.098], [1.961, 8.617, 12.051], [5.156, 8.236, 11.954], [9.405, 3.975, 10.991], [9.739, 9.297, 11.055], [7.7, 9.943, 12.077], [0.01, 10.82, 10.905], [-2.334, 3.095, 13.143], [-3.835, 3.007, 13.656], [11.625, 11.711, 12.092], [7.632, 0.497, 10.062], [7.648, 11.397, 12.355], [0.875, 4.352, 11.582], [-1.686, 1.682, 13.474], [10.616, 4.794, 11.194], [7.696, 9.245, 13.394], [-1.613, 4.142, 14.097]], "held_atoms": [0, 1, 2, 3, 4, 5, 6, 7, 8, 9, 10, 11, 12, 13, 14, 15, 16, 17, 18, 19, 20, 21, 22, 23], "kicked_atoms": [80], "direction_of_the_kick": [0, 0, 1], "moves_of_over_0.2_Å_by_the_end_of_the_trial_at_6.232_eV": {"H 68": [-0.19, -0.08, 0.02], "Si 76": [-0.17, -0.18, 0.15], "Si 80": [-0.09, -0.2, 2.89], "F 81": [0.0, 0.34, 1.61], "H 85": [-0.06, 0.15, -0.15], "F 86": [0.14, 0.17, 1.61], "H 87": [-0.56, -1.26, 1.15], "F 89": [-0.03, 0.25, 1.69]}}, "run_times": ["r²SCAN relaxation in VASP (90 atoms): 793 s on 32 vCPUs (AMD EPYC).", "single point in VASP (r²SCAN), 11 runs (86 to 90 atoms): 93 to 1,321 s each on 32 vCPUs (AMD EPYC, Intel Xeon).", "single points of a free atom or molecule in VASP, in several spin states (r²SCAN), 8 runs (1 to 4 atoms): 33 to 509 s each on 16 vCPUs (AMD EPYC, Intel Xeon).", "a leg of a r²SCAN trajectory in VASP, 27 runs (90 atoms): 833 to 7,958 s each on 32 vCPUs (AMD EPYC, Intel Xeon).", "single points in VASP (r²SCAN, r²SCAN+rVV10, PBEsol, RPBE), 2 runs (89 to 90 atoms): 202 to 665 s each on 32 vCPUs (AMD EPYC).", "single points of a free atom or molecule in VASP, in several spin states (r²SCAN, r²SCAN+rVV10, PBEsol, RPBE) (1 atoms): 51 s on 16 vCPUs (AMD EPYC).", "r²SCAN single point in VASP, with Bader's charges by critic2 (90 atoms): 125 s on 32 vCPUs (AMD EPYC).", "single points in VASP (r²SCAN, HSE06), 2 runs (89 to 90 atoms): 1,044 to 2,665 s each on 32 vCPUs (AMD EPYC, Intel Xeon).", "single points of a free atom or molecule in VASP, in several spin states (r²SCAN, HSE06) (1 atoms): 46 s on 16 vCPUs (AMD EPYC)."]}